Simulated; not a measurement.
{"reaction": "HfF2(OH)2 → HfF2(OH) + OH", "what": "Loss of OH from difluorodihydroxohafnium as a radical, in the gas", "ligands": {"OH": "hydroxo"}, "about": "Each species is calculated as one uncharged molecule in vacuum, in its lowest form found, whatever its form in a real solid, liquid or vapour. Molecules are chosen to fill series, and some have never been made.", "series": ["Loss of OH from MF2(OH)2 as a radical, in the gas", "Loss of OH from Hf(OH)2Z2 as a radical, in the gas", "Loss of OH from Hf(OH)ₙF₄₋ₙ as a radical, in the gas"], "method": {"program": "The DFT code, in Gaussian basis sets, with all electrons and scalar relativity (X2C).", "structures": "Shapes, conformers and spins were searched with the learned potential OrbMol-v2. The lowest few of each spin were then relaxed in PBE0-D3(BJ), which also gave the harmonic vibrations. That used x2c-TZVPPall on C and H, and the energies' basis on other atoms.", "energies": "Single points on those structures, each with a search for lower electronic states, in x2c-TZVPPall (quadruple zeta from K on) with added diffuse functions, and with no counterpoise correction. Open shells are unrestricted, and so is a singlet where that lowers it. Each species has the spin that is lowest in ωB97M-V, which is the main method. ωB97M(2) is a double hybrid. Its second-order term can fail badly for a partly filled d shell, above all in the first row.", "CCSD(T)": "On restricted Hartree–Fock orbitals, in x2c-TZVPPall, plus MP2's change on going to x2c-QZVPPall with added diffuse functions. Hf to Hg instead have cc-pwCVTZ-PP and cc-pwCVQZ-PP, with core potentials. The valence is correlated, with any shells just under it, and the rest is frozen. It isn't extrapolated to a complete basis.", "thermal_terms": "An ideal gas at 1 bar, of rigid rotors with PBE0-D3(BJ)'s unscaled harmonic vibrations. The entropy of modes under about 100 cm⁻¹ is damped by Grimme's formula. Only one conformer counts, so entropies and free energies of floppy molecules are rough. All the methods share these terms, and the spin–orbit shift.", "charges_and_bond_orders": "Intrinsic charges and spin populations come from the DFT code's own form of intrinsic atomic orbitals, and bond orders are Wiberg–Mayer indices in similar orbitals.", "spin_orbit_coupling": "Its shift is that of self-consistent two-component PBE0, in a triple-zeta basis with spin–orbit core potentials on heavy atoms. A light degenerate radical has its first-order lowering instead, and a free F, Cl or Br atom has its hydride's shift plus that lowering (an atom's from the DFT code's built-in PBE atom)."}, "check_against_measurements": "This reaction counts as unchecked, as the check had too few cases like it. On 30 measured transition metals' bond enthalpies (nearly all to F, Cl or methyl, and none of them to Zr or Hf), ωB97M-V is off by a mean of 18 kJ/mol (4.8%), and passes the marks that were set beforehand.", "check_of_the_search": "Of 139 random reactions that were searched again, with 2.5 times the effort and other random starts, 0 of 263 species and 2 of 32 saddles came out over 4 kJ/mol lower. The largest fall in a barrier was 41 kJ/mol (13%). The reaction enthalpies moved by a mean of 0.1 kJ/mol (0.04%). That leaves out 1 whose repeat hadn't ended.", "products_less_reactants": {"enthalpy_at_298_K_kJ_per_mol": {"ωB97M-V": 550.8, "PBE0-D3(BJ)": 532.8, "r²SCAN-D4": 536.4, "ωB97M(2)": 549.2, "CCSD(T)": 557.3}, "agreement": "The 5 values agree on its sign. They span 25 kJ/mol, or 4% of ωB97M-V's.", "its_parts_kJ_per_mol": {"ωB97M-V electronic energy": 559.0, "spin–orbit shift": -0.9, "PBE0-D3(BJ) zero-point energy": -10.0, "heating to 298 K": 2.7}, "PBE0-D3(BJ)_entropy_at_298_K_J_per_mol_K": 144, "ωB97M-V_Gibbs_energy_at_1_bar_kJ_per_mol": {"298 K": 508, "500 K": 479, "700 K": 452}, "D3(BJ)_dispersion's_part_of_PBE0's_value_kJ_per_mol": 3.1}, "the_broken_bond_in_PBE0-D3(BJ)": {"ligand": "OH", "distances_Å": {"Hf–O": 1.9}, "bond_order": 1.04, "relaxed_force_constant_N_per_m": 300, "ligand's_intrinsic_charge_e": -0.38, "ligand's_Bader_charge_e": -0.66, "electronic_energy_to_part_the_unrelaxed_fragments_kJ_per_mol": 566, "their_relaxation_afterwards_kJ_per_mol": {"the rest": -25, "the ligand": -1}}, "ceilings_on_the_rate": {"method": "A rough ceiling, as no path was searched: the equilibrium constant, times the rate at which the two products would rejoin if every collision of hard spheres 5 Å across did so, and at most kT/h. A barrier to rejoining, a change of spin or the need to line up makes the real rate lower, perhaps by powers of ten. It's the forward rate alone, in the high-pressure limit, so a small molecule at a reactor's pressure can be far slower, and a surface far faster. The rates aren't checked against measurements, and an error of 10 kJ/mol changes one 8-fold at 300 °C. The methods share their entropies, whose error can be tenfold too, and isn't in the spread.", "200 °C": {"log10_of_the_rate_per_s": {"ωB97M-V": -43.3, "PBE0-D3(BJ)": -41.4, "r²SCAN-D4": -41.8, "ωB97M(2)": -43.2, "CCSD(T)": -44.1}, "spread_across_methods_in_powers_of_ten": 2.7, "in_ωB97M-V": {"set_by": "the products' parting", "ΔH_kJ_per_mol": 549, "log10_of_the_prefactor_of_exp(−ΔH/RT)_per_s": 17.3}}, "300 °C": {"log10_of_the_rate_per_s": {"ωB97M-V": -32.8, "PBE0-D3(BJ)": -31.2, "r²SCAN-D4": -31.5, "ωB97M(2)": -32.7, "CCSD(T)": -33.4}, "spread_across_methods_in_powers_of_ten": 2.2, "in_ωB97M-V": {"set_by": "the products' parting", "ΔH_kJ_per_mol": 549, "log10_of_the_prefactor_of_exp(−ΔH/RT)_per_s": 17.2}}, "400 °C": {"log10_of_the_rate_per_s": {"ωB97M-V": -25.4, "PBE0-D3(BJ)": -24.0, "r²SCAN-D4": -24.3, "ωB97M(2)": -25.3, "CCSD(T)": -25.9}, "spread_across_methods_in_powers_of_ten": 1.9, "in_ωB97M-V": {"set_by": "the products' parting", "ΔH_kJ_per_mol": 548, "log10_of_the_prefactor_of_exp(−ΔH/RT)_per_s": 17.1}}}, "species": [{"species": "HfF2(OH)2", "name": "difluorodihydroxohafnium", "formula": "H2F2HfO2", "spin": "singlet", "starts_relaxed": {"by the learned potential": 32, "by DFT, until clearly higher": 3}, "in_PBE0-D3(BJ)": {"bonds_to_the_centre": [{"ligand": "F", "count": 2, "distances_Å": {"Hf–F": 1.904}, "bond_order": 0.8, "relaxed_force_constant_N_per_m": 401, "ligand's_intrinsic_charge_e": -0.52}, {"ligand": "OH", "count": 2, "distances_Å": {"Hf–O": 1.9}, "bond_order": 1.04, "relaxed_force_constant_N_per_m": 300, "ligand's_intrinsic_charge_e": -0.38}], "angles_degrees": {"F–Hf–F": [109], "F–Hf–O": [109], "O–Hf–O": [112]}, "centre's_charge_e": {"intrinsic": 1.81, "Bader": 2.77}, "dipole_moment_D": 3.44, "highest_filled_level_eV": -9.67, "orbital_gap_eV": 8.97, "zero_point_energy_kJ_per_mol": 73.5, "entropy_at_298_K_J_per_mol_K": 384, "strongest_harmonic_infrared_bands_[cm⁻¹,km/mol]": [[194, 174], [251, 142], [639, 270], [705, 185], [4040, 496]], "atoms_Å": "Hf 0.000 0.000 0.000; F 1.894 -0.079 -0.180; F -0.508 1.803 0.343; O -0.525 -1.081 1.471; H -0.884 -1.715 2.080; O -0.801 -0.568 -1.626; H -1.270 -0.988 -2.337"}}, {"species": "HfF2(OH)", "name": "difluoro(hydroxo)hafnium", "formula": "HF2HfO", "spin": "doublet", "⟨S²⟩_in_ωB97M-V": 0.751, "starts_relaxed": {"by the learned potential": 24, "by DFT, until clearly higher": 5}, "in_PBE0-D3(BJ)": {"bonds_to_the_centre": [{"ligand": "F", "count": 2, "distances_Å": {"Hf–F": 1.899}, "bond_order": 0.82, "relaxed_force_constant_N_per_m": 405, "ligand's_intrinsic_charge_e": -0.51}, {"ligand": "OH", "count": 1, "distances_Å": {"Hf–O": 1.893}, "bond_order": 1.09, "relaxed_force_constant_N_per_m": 457, "ligand's_intrinsic_charge_e": -0.37}], "angles_degrees": {"F–Hf–F": [120], "F–Hf–O": [120]}, "centre's_charge_e": {"intrinsic": 1.4, "Bader": 2.17}, "centre's_intrinsic_spin_population": 1.03, "dipole_moment_D": 2.54, "highest_filled_level_eV": -5.55, "orbital_gap_eV": 3.4, "zero_point_energy_kJ_per_mol": 41.0, "entropy_at_298_K_J_per_mol_K": 344, "strongest_harmonic_infrared_bands_[cm⁻¹,km/mol]": [[175, 44], [338, 96], [644, 220], [722, 100], [4031, 251]], "atoms_Å": "Hf 0.000 0.000 0.000; F 0.565 -1.806 -0.166; F 1.156 1.399 -0.561; O -1.701 0.404 0.724; H -2.556 0.604 1.089"}}, {"species": "OH", "name": "hydroxyl radical", "formula": "HO", "smiles": "[OH]", "spin": "doublet", "⟨S²⟩_in_ωB97M-V": 0.753}], "run_times": ["search over shapes, conformers and spins, with the learned potential OrbMol-v2, 3 runs (2 to 7 atoms): 14 to 40 s each on 4 vCPUs (AMD EPYC, Intel Xeon).", "PBE0-D3(BJ) relaxations and vibrations, in the DFT code, 3 runs (2 to 7 atoms): 5 to 843 s each on 4 vCPUs (AMD EPYC).", "single points in four functionals, with PBE0's charges and bond orders, in the DFT code, 3 runs (2 to 7 atoms): 8 to 127 s each on 4 vCPUs (AMD EPYC).", "PBE0 single points without and with spin–orbit coupling, in the DFT code, 3 runs (2 to 7 atoms): 4 to 28 s each on 4 vCPUs (AMD EPYC).", "CCSD(T) in a triple-zeta basis, and MP2 in a quadruple-zeta one, in the DFT code (7 atoms): 46 s on 16 vCPUs (AMD EPYC).", "CCSD(T) in a triple-zeta basis, and MP2 in a quadruple-zeta one, in the DFT code (5 atoms): 129 s on 8 vCPUs (AMD EPYC).", "CCSD(T) in a triple-zeta basis, and MP2 in a quadruple-zeta one, in the DFT code (2 atoms): 3 s on 4 vCPUs (AMD EPYC).", "PBE0-D3(BJ) single points of the two unrelaxed fragments, in the DFT code (5 atoms): 12 s on 4 vCPUs (AMD EPYC)."]}